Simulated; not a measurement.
{"formula": "AgAu6Ga", "space_group": "Amm2", "property": "Mössbauer parameters", "of": {"nucleus": "197Au"}, "method": {"name": "r²SCAN", "program": "dft", "known_error": "Those of linear gold(I) were 11 to 38% too small, and those of square-planar gold(III) up to 1.9 mm/s off, most of all where the measured one is near zero."}, "notes": ["Spin–orbit coupling is left out, which can move the gradients at and beside Au. In our tests it moved some heavy elements' by next to nothing, and Bi's in Bi₂Se₃ by over half."], "caution": "Some of these results are doubtful; see the notes after them.", "structure": {"cell": {"a": 4.745, "b": 5.869, "c": 9.94}, "sites": [["Ag", "2a", 0, 0, 0], ["Au", "2b", 0.5, 0, 0.1689], ["Au", "2b", 0.5, 0, 0.6689], ["Au", "4d", 0, 0.2501, 0.2501], ["Au", "4e", 0.5, 0.2474, 0.4212], ["Ga", "2a", 0, 0, 0.4985]], "relaxed_in": "r²SCAN", "starting_structure": "a calculated one from the Alexandria database"}, "values": {"sites": {"Au1": {"isomer_shift_mm_per_s": null, "quadrupole_splitting_mm_per_s": 0.18, "Vzz_1e21_V_per_m2": 1.69, "asymmetry": 0.42, "Vzz_axis": "along a"}, "Au2": {"isomer_shift_mm_per_s": null, "quadrupole_splitting_mm_per_s": 0.44, "Vzz_1e21_V_per_m2": 4.15, "asymmetry": 0.16, "Vzz_axis": "along a"}, "Au3": {"isomer_shift_mm_per_s": null, "quadrupole_splitting_mm_per_s": 0.94, "Vzz_1e21_V_per_m2": 8.8, "asymmetry": 0.13, "Vzz_axis": "towards a neighbouring Ga"}, "Au4": {"isomer_shift_mm_per_s": null, "quadrupole_splitting_mm_per_s": 0.72, "Vzz_1e21_V_per_m2": 6.53, "asymmetry": 0.47, "Vzz_axis": "along a"}}}, "ground_state": {"method": "r²SCAN", "program": "dft", "energy_above_hull_meV_per_atom": 49, "magnetic_order": "none"}, "notes_on_the_results": {"notes": ["The parameters are for atoms at rest. Velocities are for the γ ray of 77.3 keV. The splitting has the sign of eQVzz, for the ground level's tabulated quadrupole moment Q of +547 mb (Stone, IAEA, INDC(NDS)-0833, 2021). A site's number counts its element's sites in the structure's order.", "At Au1 the isomer shift comes out as −0.83 mm/s.", "At Au1, a coarser mesh of k-points changes the quadrupole splitting by 0.01 mm/s.", "At Au2 the isomer shift comes out as −0.74 mm/s.", "At Au3 the isomer shift comes out as +0.06 mm/s.", "At Au4 the isomer shift comes out as −0.07 mm/s.", "By Löwdin's projections in the DFT code, Au2's d orbitals hold 9.74 electrons, and dxy + dx²−y² − (dxz + dyz)/2 − dz² is +0.02, with z along the axis of Vzz; Au3's d orbitals hold 9.75 electrons, and dxy + dx²−y² − (dxz + dyz)/2 − dz² is +0.04, with z along the axis of Vzz; Au4's d orbitals hold 9.74 electrons, and dxy + dx²−y² − (dxz + dyz)/2 − dz² is +0.02, with z along the axis of Vzz. These counts move charge from anions to cations, so they compare only between sites with like neighbours, and to about 0.03 electron. A positive imbalance makes Vzz more positive, but uneven p orbitals, which aren't counted, often outweigh it.", "The isomer shift is against a source in Pt, from the density at the nucleus by a straight line that is fitted to the measured shifts of 12 sites. It misses those by nearly a fifth of their range, so the shift isn't given as a value."]}, "run_times": {"this_property": ["r²SCAN single point with electric field gradients (8 atoms, 2,880 k-points): 4.2 min on 4 vCPUs (Intel Xeon).", "r²SCAN single point with electric field gradients on a coarser k-mesh as a check (8 atoms, 1,344 k-points): 39 s on 4 vCPUs (AMD EPYC).", "r²SCAN single point (8 atoms, 600 k-points): 55 s on 4 vCPUs (AMD EPYC).", "Together these used 23 vCPU-minutes."]}}